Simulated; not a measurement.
{"film": "amorphous In–Ga–Zn oxide (In:Ga:Zn = 3:2:1)", "defect": "one added H", "series": "Added H atoms in amorphous In–Ga–Zn oxide (In:Ga:Zn = 3:2:1), from site to site", "method": "Plane-wave PAW DFT in our DFT code, at the one k-point (¼, ¼, ¼) and at the film's own fixed lattice. r²SCAN found the structures, with the middle of a smooth cutoff at 330 eV in the searches and then at 540 eV. HSE06, DD-PBE0 and HISS are single points at those structures, at 510 eV. DD-PBE0 has 1/ε∞ = 0.267 of exact exchange, by the film's calculated ε∞, and HISS is a double range-separated hybrid. An even number of electrons was relaxed without spin, and then tested for a lower magnetic state in r²SCAN, but in the hybrids only at saddles with a narrow gap. \"HSE06, relaxed\" is no single point, but has each structure converged again in HSE06. At each charge DFT relaxed starting structures about the site, and for a full shell that stayed there a learned potential proposed more. The lowest form at the site was taken, which needn't be the lowest in the cell. Where hops were searched, it then settled, step by step, into any lower minimum that it reaches with its electrons kept, either over less than 0.2 eV or, if that minimum is no hop away, by a way no higher than its lowest hop. Values are for the settled form unless they say otherwise. H was searched throughout one sphere, of radius 3.5 Å about an O, so its forms lie at different places. At +1 it's a hydroxyl. At −1 it was searched as H⁻ on metal, and separately as a hydroxyl beside two electrons that metals trap within 4.2 Å of the H, and a level takes the lower of those in each method unless it says otherwise. That second search mostly began by drawing two metals together as the O between them made way. It had no learned potential, hops or settling, so how fast its form arises is unknown, and charge 0 wasn't started from it. A hop moves an O or H by over 1.5 Å to another site, or changes what an H is bonded to. It keeps any trapped electrons at every minimum and saddle on its way, and in r²SCAN has a barrier back of at least 0.15 eV. Its barrier is r²SCAN's highest saddle over the start, with no zero-point energy or correction for images. Where it has several, those within 0.1 eV of that one were tested too, and some lower ones, as where its prefactor is large. Its rate adds the waiting time over any of them that lengthens the wait by a quarter or more in some method. An untested one may still be the slowest. A rate is along that one way, and counts no time in any minimum but the start. A hop's end may fall further. A single hop may be undone, so these aren't the activation energies of diffusion. Climbing-image nudged elastic bands (NEBs) ran towards the likeliest neighbouring minima. A saddle was sought at each hump, and any that converged was relaxed down both sides, until saddles, or NEBs with no hump, joined the two ends, or a few rounds had run. The lowest hops found are given, with each sort of end in turn. Rates are from harmonic transition-state theory with quantum modes and no thermal expansion, times Skodje and Truhlar's tunnelling factor for a parabolic barrier. A prefactor is one saddle's rate divided by exp(−barrier/kT), so it includes the zero-point energy, which the barrier leaves out. Every method's rate has r²SCAN's prefactor, in which any other mode within 15 cm⁻¹ of zero counts as 15. The modes are the whole cell's, at the lower cutoff. Structures and charges are r²SCAN's. In, Ga and Zn count as bonded to O within 2.65, 2.35 and 2.5 Å, and to H within 2.45, 2.2 and 2.25. A bond to O is broken or made if it passes that by 0.15 Å on both sides. Coordinates are in Å from the O, the vacant site, the H or the middle of two H.", "film's_making": "The film is modelled by 8 cubic, periodic and stoichiometric cells of 174 atoms, with no surface and no hydrogen of their own. A learned potential cooled each from a melt, at 10 K/ps from 1,900 to 700 K, at no pressure. r²SCAN relaxed the cells to zero pressure, though a cube keeps a shear stress of about 1 GPa, and aged them: it put a vacancy (neutral, and +2) or a proton at each O, or a hydride beside each metal atom, relaxed, undid that and relaxed again, and kept any form that was over 0.04 eV lower with no O–O or metal–metal bond. A wider search can still find lower ones. A sputtered or ALD film isn't made so, and its structure may differ.", "known_errors": "At 34 sites r²SCAN's search was repeated with twice the effort and another seed. Of their 50 lowest barriers, 37 stayed within 0.05 eV. The rest moved by a median of 24%, and three several-fold, mostly as the defect began in another form. At the full cutoff and with opposite finite differences, 12 hops' r²SCAN prefactors moved by 0.08 of a decade (root mean square; 20%), but the harmonic approximation itself wasn't tested. Converged again in cells eight times as large, in r²SCAN at the lower cutoff, 61 barriers moved by 0.10 eV (root mean square; 12% of their mean), and most where the defect rearranges the film widely. Nine more had saddles whose filled level lay over r²SCAN's conduction edge or within 0.3 eV of it, and at least four of those ionised. Even with their electrons kept at the defect, the nine fell by 25% on average (17% in HSE06 at those structures), and two by over 75%. At the same structures, 31 r²SCAN barriers differed in VASP by 0.05 eV (root mean square; 6%). Against the RPA at the same structures, 36 barriers of defects with H were on average 12% lower in r²SCAN, and 7 to 8% in HSE06 and DD-PBE0, while HISS's scattered by 12%. For 24 of bare vacancies, the root mean square difference was 5% in HSE06 and DD-PBE0, 10% in r²SCAN and 14% in HISS. ", "lab_check": "We found no measurement of single hops in a film, or of H⁻'s, so only H⁺'s long-range diffusion was tested. For H⁺ in crystalline In₂O₃, HSE06's diffusivity at 450 °C was 6 times the measured one, within our bar of 30 times, but its activation energy was 44% (0.21 eV) too high, which misses our bar of 25%. In amorphous InGaZnO₄, HSE06's diffusivity (a geometric mean of eight cells) was off from four measured ones by a factor of 12 (from the logarithms' root mean square), within the bar of 30, being about 12 times too low at 100 °C and 19 times too high at 400. Its activation energy was 54% (0.44 eV) over the slope through those four, which misses the bar of 25%, and the other methods' were 46 to 68% over. The search was widened after the first comparison, in which HSE06 had a factor of 14 and 61%. The four are from one study, by way of a later paper's figure, of films rich in H whose ratio we took to be 1:1:1, and don't lie on one line: deuterium's slope up to 200 °C is 0.89 eV, and H's from 300 °C is 1.29. In crystalline ZnO, where we set no bar as measured slopes disagree, HSE06's diffusivity at 300 °C was about 85 times two measured ones, which traps may lower. Models of films' anneals and transistors' drift that were built on like calculations have missed their tests against measurements.", "cell": {"atoms": "In36 Ga24 Zn12 O102", "side_Å": 13.03, "film's_density_g/cm³": 6.15}, "site": "cell 4, site 166, an O that was chosen at random, apart from its cell's others", "charges": [{"charge": "+1", "start": {"hydrogen_is": "a hydroxyl", "hydrogen": [{"nearest_O_Å": 0.99, "next_O_Å": 1.9, "between_those_O_Å": 2.83, "nearest_O's_metals": "Ga at 1.95 Å (4 O), In at 2.20 Å (5 O), In at 2.35 Å (6 O)", "Bader_charge_e": 0.62}]}, "search": "17 relaxations at neighbouring places, 18 NEBs and 24 saddles", "hops": [{"hop": "the proton moves to another O", "saddles_on_the_way": 1, "H_moves_Å": [0.84], "film's_change": {"furthest_move": "O by 0.12 Å"}, "saddle": {"its_unstable_mode_moves_most": "H", "hydrogen": [{"nearest_O_Å": 1.234, "next_O_Å": 1.25, "between_those_O_Å": 2.48, "nearest_O's_metals": "In at 2.12 Å (6 O), In at 2.16 Å (6 O), In at 2.20 Å (6 O)", "Bader_charge_e": 0.62}], "atoms_within_3.5_Å_of_the_moving_H_xyz": "H 0.00 0.00 0.00; O -0.40 -1.17 -0.04; O 0.54 1.12 0.08; Ga 2.29 0.48 0.44; O -2.23 1.18 0.00; O 2.26 -1.32 0.40; In 0.60 -1.95 -1.74; In -0.79 2.21 1.38; In -2.47 -0.98 -0.63; O 1.37 0.01 -2.38; In 0.58 -2.55 1.36; O -0.69 0.85 2.88; O -1.41 -1.07 -2.59; In 1.37 2.18 -1.82; O -0.62 2.14 -2.54; O 2.56 0.97 2.15", "imaginary_wavenumber_cm⁻¹": 981}, "end": {"hydrogen_is": "a hydroxyl", "hydrogen": [{"nearest_O_Å": 0.996, "next_O_Å": 1.83, "between_those_O_Å": 2.82, "nearest_O's_metals": "In at 2.16 Å (6 O), In at 2.19 Å (6 O), In at 2.23 Å (6 O)", "Bader_charge_e": 0.62}]}, "end_over_the_start_eV": {"r²SCAN": 0.03, "HSE06": 0.05, "DD-PBE0": 0.05, "HISS": 0.07, "HSE06, relaxed": 0.06}, "barrier_eV": {"r²SCAN": 0.2, "HSE06": 0.25, "DD-PBE0": 0.26, "HISS": 0.34, "HSE06, relaxed": 0.24}, "barrier's_range_across_methods": {"eV": 0.13, "percent_of_their_mean": 51}, "repeats": [{"method": "Exact exchange with RPA correlation in our DFT code, on r²SCAN's orbitals, with a screening cutoff of 200 eV and at the same k-point and structures. The program warns of so coarse a mesh, but in one InGaZnO₄ cell a 2×2×2 one moved a level and two barriers by under 0.01 eV (about 1% of a barrier).", "barrier_eV": 0.31}], "zero-point_change_eV": -0.13, "rates": {"100 °C": {"prefactor_THz": 350.0, "log10_of_the_rate_per_second": {"r²SCAN": 11.8, "HSE06": 11.2, "DD-PBE0": 11.0, "HISS": 10.0, "HSE06, relaxed": 11.3}, "range_in_decades": 1.8, "H's_rate_over_D's": 3.5}, "250 °C": {"prefactor_THz": 110.0, "log10_of_the_rate_per_second": {"HSE06": 11.6, "DD-PBE0": 11.5, "HISS": 10.8, "HSE06, relaxed": 11.8}, "range_in_decades": 1.0, "H's_rate_over_D's": 2.5}, "400 °C": {"prefactor_THz": 59.0, "log10_of_the_rate_per_second": {"HSE06": 11.9, "DD-PBE0": 11.8, "HISS": 11.3}, "range_in_decades": 0.7, "H's_rate_over_D's": 2.1}}, "notes": ["No rate is given where the highest saddle counted, with its zero-point energy, is under 2kT, or where it would pass kT/h, as the theory then fails."]}, {"hop": "the proton moves to another O", "saddles_on_the_way": 1, "H_moves_Å": [1.08], "film's_change": {"furthest_move": "O by 0.41 Å", "bonds_broken": "2 In–O"}, "saddle": {"its_unstable_mode_moves_most": "H", "hydrogen": [{"nearest_O_Å": 1.215, "next_O_Å": 1.24, "between_those_O_Å": 2.37, "nearest_O's_metals": "Ga at 1.91 Å (4 O), In at 2.16 Å (5 O), In at 2.25 Å (6 O)", "Bader_charge_e": 0.61}], "atoms_within_3.5_Å_of_the_moving_H_xyz": "H 0.00 0.00 0.00; O 1.10 0.44 0.26; O -1.23 0.08 0.03; In -0.16 1.30 1.80; Ga -1.52 1.40 -1.29; O 0.06 -2.61 0.20; O 0.04 1.23 -2.46; Ga 2.71 -0.54 0.60; In -1.85 -2.12 -0.42; In 2.03 1.24 -1.62; O 1.96 -0.96 -2.09; O -0.09 -0.25 3.07; O -0.81 -2.05 -2.37; O -1.22 3.16 -0.65; In 1.23 -2.93 -1.43", "imaginary_wavenumber_cm⁻¹": 949}, "end": {"hydrogen_is": "a hydroxyl", "hydrogen": [{"nearest_O_Å": 0.998, "next_O_Å": 1.72, "between_those_O_Å": 2.57, "nearest_O's_metals": "Ga at 1.92 Å (5 O), In at 2.37 Å (6 O), In at 2.55 Å (5 O)", "Bader_charge_e": 0.62}]}, "end_over_the_start_eV": {"r²SCAN": 0.3, "HSE06": 0.21, "DD-PBE0": 0.2, "HISS": 0.12, "HSE06, relaxed": 0.2}, "barrier_eV": {"r²SCAN": 0.46, "HSE06": 0.41, "DD-PBE0": 0.41, "HISS": 0.38, "HSE06, relaxed": 0.39}, "barrier's_range_across_methods": {"eV": 0.09, "percent_of_their_mean": 21}, "zero-point_change_eV": -0.09, "rates": {"100 °C": {"prefactor_THz": 310.0, "log10_of_the_rate_per_second": {"r²SCAN": 8.2, "HSE06": 9.0, "DD-PBE0": 8.9, "HISS": 9.4, "HSE06, relaxed": 9.2}, "range_in_decades": 1.2, "H's_rate_over_D's": 4.0}, "250 °C": {"prefactor_THz": 110.0, "log10_of_the_rate_per_second": {"r²SCAN": 9.6, "HSE06": 10.1, "DD-PBE0": 10.1, "HISS": 10.4, "HSE06, relaxed": 10.3}, "range_in_decades": 0.8, "H's_rate_over_D's": 2.7}, "400 °C": {"prefactor_THz": 68.0, "log10_of_the_rate_per_second": {"r²SCAN": 10.4, "HSE06": 10.8, "DD-PBE0": 10.8, "HISS": 11.0, "HSE06, relaxed": 10.9}, "range_in_decades": 0.7, "H's_rate_over_D's": 2.2}}}, {"hop": "the proton moves to another O", "saddles_on_the_way": 1, "H_moves_Å": [1.69], "film's_change": {"furthest_move": "O by 0.40 Å"}, "saddle": {"its_unstable_mode_moves_most": "H", "hydrogen": [{"nearest_O_Å": 1.226, "next_O_Å": 1.23, "between_those_O_Å": 2.39, "nearest_O's_metals": "Ga at 2.03 Å (5 O), In at 2.15 Å (5 O), In at 2.29 Å (6 O)", "Bader_charge_e": 0.61}], "atoms_within_3.5_Å_of_the_moving_H_xyz": "H 0.00 0.00 0.00; O -0.44 0.42 -1.06; O 0.73 0.04 0.99; In 1.81 0.80 -0.89; O -2.07 -0.36 1.17; Ga -2.22 0.94 -0.22; O 1.60 -1.42 -1.28; In -0.60 0.74 2.49; In -0.11 -1.10 -2.53; Ga 2.28 -0.99 1.37; O -1.67 2.73 0.21; O -0.34 -3.04 1.03; O -1.23 -2.58 -1.51; O 3.39 0.10 0.35; In -2.26 -2.52 0.46; O 2.12 2.73 0.15", "imaginary_wavenumber_cm⁻¹": 996}, "end": {"hydrogen_is": "a hydroxyl", "hydrogen": [{"nearest_O_Å": 0.99, "next_O_Å": 1.82, "between_those_O_Å": 2.62, "nearest_O's_metals": "Ga at 2.12 Å (5 O), In at 2.19 Å (5 O), In at 2.34 Å (6 O)", "Bader_charge_e": 0.6}]}, "end_over_the_start_eV": {"r²SCAN": 0.55, "HSE06": 0.51, "DD-PBE0": 0.5, "HISS": 0.47, "HSE06, relaxed": 0.51}, "barrier_eV": {"r²SCAN": 0.74, "HSE06": 0.73, "DD-PBE0": 0.74, "HISS": 0.76, "HSE06, relaxed": 0.73}, "barrier's_range_across_methods": {"eV": 0.03, "percent_of_their_mean": 5}, "zero-point_change_eV": -0.1, "rates": {"100 °C": {"prefactor_THz": 74.0, "log10_of_the_rate_per_second": {"r²SCAN": 3.8, "HSE06": 4.0, "DD-PBE0": 3.9, "HISS": 3.6, "HSE06, relaxed": 4.0}, "range_in_decades": 0.5, "H's_rate_over_D's": 4.2}, "250 °C": {"prefactor_THz": 24.0, "log10_of_the_rate_per_second": {"r²SCAN": 6.2, "HSE06": 6.3, "DD-PBE0": 6.3, "HISS": 6.0, "HSE06, relaxed": 6.4}, "range_in_decades": 0.3, "H's_rate_over_D's": 2.8}, "400 °C": {"prefactor_THz": 13.0, "log10_of_the_rate_per_second": {"r²SCAN": 7.6, "HSE06": 7.7, "DD-PBE0": 7.6, "HISS": 7.4, "HSE06, relaxed": 7.7}, "range_in_decades": 0.3, "H's_rate_over_D's": 2.3}}}]}, {"charge": "−1", "start": {"hydrogen_is": "H on metal", "hydrogen": [{"nearest_O_Å": 2.654, "its_metals": "Ga at 1.59 Å (5 O)", "Bader_charge_e": -0.43}]}, "search": "22 relaxations at neighbouring places, 15 NEBs and 18 saddles", "ionising": "It can give electrons to the conduction band, as it becomes a hydroxyl. In r²SCAN the lowest such way found has its top 1.35 eV over the start. That is only an upper bound, and has no rate, since the band lies well over its true edge at this k-point.", "hops": [{"hop": "H moves among the metals", "saddles_on_the_way": 1, "H_moves_Å": [1.96], "film's_change": {"furthest_move": "In by 0.81 Å", "move_over_0.5_Å": "1 In and 1 Zn", "bonds_broken": "1 In–O and 2 Zn–O", "bonds_made": "2 In–O"}, "saddle": {"its_unstable_mode_moves_most": "H", "hydrogen": [{"nearest_O_Å": 2.436, "its_metals": "In at 2.07 Å (4 O), Ga at 2.13 Å (5 O)", "Bader_charge_e": -0.46}], "atoms_within_3.5_Å_of_the_moving_H_xyz": "H 0.00 0.00 0.00; In -0.68 -1.62 1.08; Ga 1.10 1.83 0.05; O 1.72 0.69 1.58; O -1.59 -0.12 2.27; O -0.48 -2.64 -0.77; O -2.42 1.40 -0.06; O 2.52 0.87 -1.01; O -0.27 2.59 1.37; In 0.11 1.12 2.95; In 3.14 -0.58 0.50; O 1.32 -2.81 1.20; O 2.57 -1.87 -1.12; O -2.68 -0.82 -1.89; Ga -2.76 0.98 -1.81; In 2.16 -0.39 -2.67; Ga 1.29 -3.14 -0.68", "imaginary_wavenumber_cm⁻¹": 300}, "end": {"hydrogen_is": "H on metal", "hydrogen": [{"nearest_O_Å": 2.473, "its_metals": "In at 1.77 Å (4 O)", "Bader_charge_e": -0.38}]}, "end_over_the_start_eV": {"r²SCAN": 0.65, "HSE06": 0.6, "DD-PBE0": 0.59, "HISS": 0.54, "HSE06, relaxed": 0.63}, "barrier_eV": {"r²SCAN": 0.9, "HSE06": 0.82, "DD-PBE0": 0.82, "HISS": 0.8, "HSE06, relaxed": 0.85}, "barrier's_range_across_methods": {"eV": 0.1, "percent_of_their_mean": 12}, "repeats": [{"method": "Exact exchange with RPA correlation in our DFT code, on r²SCAN's orbitals, with a screening cutoff of 200 eV and at the same k-point and structures. The program warns of so coarse a mesh, but in one InGaZnO₄ cell a 2×2×2 one moved a level and two barriers by under 0.01 eV (about 1% of a barrier).", "barrier_eV": 0.93}], "zero-point_change_eV": -0.02, "rates": {"100 °C": {"prefactor_THz": 2.1, "log10_of_the_rate_per_second": {"r²SCAN": 0.2, "HSE06": 1.3, "DD-PBE0": 1.3, "HISS": 1.6, "HSE06, relaxed": 0.9}, "range_in_decades": 1.4, "H's_rate_over_D's": 1.9}, "250 °C": {"prefactor_THz": 1.6, "log10_of_the_rate_per_second": {"r²SCAN": 3.5, "HSE06": 4.3, "DD-PBE0": 4.3, "HISS": 4.5, "HSE06, relaxed": 4.1}, "range_in_decades": 1.0, "H's_rate_over_D's": 1.5}, "400 °C": {"prefactor_THz": 1.4, "log10_of_the_rate_per_second": {"r²SCAN": 5.4, "HSE06": 6.0, "DD-PBE0": 6.0, "HISS": 6.2, "HSE06, relaxed": 5.8}, "range_in_decades": 0.8, "H's_rate_over_D's": 1.4}}}, {"hop": "H moves among the metals", "saddles_on_the_way": 2, "H_moves_Å": [4.76], "film's_change": {"furthest_move": "In by 1.11 Å", "move_over_0.5_Å": "1 In, 3 Zn, 4 O and 1 Ga", "bonds_broken": "2 In–O, 1 Ga–O and 4 Zn–O", "bonds_made": "2 In–O, 1 Ga–O and 3 Zn–O"}, "saddle": {"its_unstable_mode_moves_most": "H", "hydrogen": [{"nearest_O_Å": 2.239, "its_metals": "In at 1.76 Å (4 O), Ga at 2.05 Å (4 O)", "Bader_charge_e": -0.39}], "atoms_within_3.5_Å_of_the_moving_H_xyz": "H 0.00 0.00 0.00; In 0.53 1.39 -0.94; Ga -0.12 -1.54 1.35; O 1.58 -0.75 1.40; O -1.84 -0.80 1.21; O -1.13 0.51 -2.12; In -2.58 -0.45 -0.76; O 1.15 2.49 0.85; O -1.69 -2.22 -1.48; In 1.74 1.05 2.44; O 0.43 -3.21 0.77; O 2.39 1.26 -1.97; In -0.63 -1.26 -3.13", "imaginary_wavenumber_cm⁻¹": 186}, "end": {"hydrogen_is": "H on metal", "hydrogen": [{"nearest_O_Å": 2.463, "its_metals": "Zn at 1.72 Å (3 O), In at 1.92 Å (5 O), In at 2.12 Å (5 O)", "Bader_charge_e": -0.47}]}, "end_over_the_start_eV": {"r²SCAN": 0.18, "HSE06": 0.12, "DD-PBE0": 0.12, "HISS": 0.06, "HSE06, relaxed": 0.12}, "barrier_eV": {"r²SCAN": 1.41, "HSE06": 1.55, "DD-PBE0": 1.58, "HISS": 1.83, "HSE06, relaxed": 1.58}, "barrier's_range_across_methods": {"eV": 0.42, "percent_of_their_mean": 27}, "zero-point_change_eV": -0.09, "rates": {"100 °C": {"prefactor_THz": 73.0, "log10_of_the_rate_per_second": {"r²SCAN": -5.2, "HSE06": -7.0, "DD-PBE0": -7.4, "HISS": -10.8, "HSE06, relaxed": -7.4}, "range_in_decades": 5.7, "H's_rate_over_D's": 1.4}, "250 °C": {"prefactor_THz": 49.0, "log10_of_the_rate_per_second": {"r²SCAN": 0.1, "HSE06": -1.2, "DD-PBE0": -1.5, "HISS": -3.9, "HSE06, relaxed": -1.5}, "range_in_decades": 4.1, "H's_rate_over_D's": 1.3}, "400 °C": {"prefactor_THz": 41.0, "log10_of_the_rate_per_second": {"r²SCAN": 3.1, "HSE06": 2.0, "DD-PBE0": 1.8, "HISS": -0.1, "HSE06, relaxed": 1.8}, "range_in_decades": 3.2, "H's_rate_over_D's": 1.3}}}]}], "note_on_the_runs": "A run of rough relaxations has up to four, with the time of all and the steps of the longest.", "run_times": ["rough r²SCAN relaxations of a search, in our DFT code, 11 runs (175 atoms): 67 to 501 s each on 8 vCPUs (AMD EPYC, Intel Xeon).", "rough r²SCAN bands, with their saddles and descents, in our DFT code, 33 runs (175 atoms): 124 to 2,280 s each on 8 vCPUs (AMD EPYC, Intel Xeon).", "r²SCAN saddle search and single point, in our DFT code, 6 runs (175 atoms): 225 to 502 s each on 8 vCPUs (AMD EPYC).", "single points in HSE06, DD-PBE0, HISS, with the search for lower states, in our DFT code, 10 runs (175 atoms): 38 to 70 s each on one H200.", "HSE06 saddle search and single point, in our DFT code, 5 runs (175 atoms): 29 to 75 s each on one H200.", "r²SCAN relaxation and single point, in our DFT code, 5 runs (175 atoms): 177 to 414 s each on 8 vCPUs (AMD EPYC).", "HSE06 relaxation and single point, in our DFT code, 5 runs (175 atoms): 21 to 27 s each on one H200.", "the whole cell's rough r²SCAN force constants, by finite differences, in our DFT code, 7 runs (175 atoms): 188 to 212 s each on one H200.", "single point with r²SCAN, then the RPA, in our DFT code, 4 runs (175 atoms): 89 to 94 s each on one H200."]}